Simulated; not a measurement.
{"formula": "Cs2CeCl6", "space_group": "P-3m1", "property": "lattice thermal conductivity", "of": {"temperature_K": 300}, "method": {"name": "the phonons' Boltzmann equation with three-phonon, four-phonon and isotope scattering, and wave-like tunnelling between branches, on forces from r²SCAN+rVV10", "program": "The DFT code, phono3py 4.13 and FourPhonon 1.3, with our own scripts for the force constants", "known_error": "In our test of r²SCAN near 300 K on 7 crystals with such strongly damped phonons, it was typically a factor of 1.4 from the measured value, and mostly too low."}, "notes": ["The crystal is taken as perfectly ordered, and any mixing of its elements on one kind of site, as in a solid solution, would usually lower the conductivity, and greatly if their masses differ widely.", "The conductivity is a mean over directions, for the perfect lattice as it is at 0 K, whether or not that survives to this temperature.", "The force constants were fitted to the forces in 100 randomly displaced supercells, with Born charges found by perturbation theory with r²SCAN.", "The strongest bonds set the cubic forces' share, which says little of a loosely held atom.", "The carriers' medians are weighted by the heat that each mode carries, and that of the free path needn't be the product of the other two. These medians follow whichever modes still carry the heat, so more scattering can raise them.", "Branches are counted from the lowest at each wavevector.", "The phonons' mesh has 1,053 wavevectors, and a listed mode's share of the heat is that of all its equivalent wavevectors together. The modes nearest Γ also stand for the longer waves that the mesh misses, so their shares, and those of the lowest frequencies, depend on the mesh. The four-phonon rates are sampled at random, so the lifetime and share of a mode that is scattered mostly that way can be far off.", "Tunnelling between branches is in the conductivity, and is left out of the shares of the heat and of the medians.", "Wavevectors q are in the reciprocal axes of the conventional cell.", "The remaining notes are on the crystal's structure and ground state.", "The gap of a halide in r²SCAN+rVV10 is typically 25 to 35% too narrow, by our tests."], "caution": "Some of these results are doubtful; see the notes after them.", "structure": {"cell": {"a": 7.43, "c": 5.969}, "sites": [["Cs", "2d", "1/3", "2/3", 0.2633], ["Ce", "1a", 0, 0, 0], ["Cl", "6i", 0.1696, 0.8304, 0.757]], "relaxed_in": "r²SCAN+rVV10", "starting_structure": "a calculated one from the Materials Project"}, "values": {"conductivity_W_per_m_K": 0.52, "conductivity_by_axis_W_per_m_K": {"a": 0.56, "b": 0.56, "c": 0.43}, "isotopically_pure_conductivity_W_per_m_K": 0.52, "conductivity_in_100_nm_grains_W_per_m_K": 0.47, "conductivity_by_axis_within_one_100_nm_grain_W_per_m_K": {"a": 0.51, "b": 0.51, "c": 0.4}, "frequency_below_which_heat_is_carried_in_100_nm_grains_cm-1": {"50%": 35, "90%": 248}, "percent_of_heat_by_the_lowest_three_branches_in_100_nm_grains": 66, "lattice_thermal_diffusivity_mm2_per_s": 0.41, "isochoric_heat_capacity_MJ_per_m3_K": 1.26, "heat_carriers": {"median_free_path_nm": 5.3, "median_speed_km_per_s": 1.5, "median_lifetime_ps": 3.4, "percent_of_heat_capacity_that_carries_half_the_heat": 1.9}, "frequency_below_which_heat_is_carried_cm-1": {"50%": 33, "90%": 243}, "percent_of_heat_by_frequency_cm-1": {"0 to 50": 71, "50 to 100": 14, "100 to 150": 3, "150 to 200": 0, "200 to 250": 3, "250 to 300": 9}, "percent_of_heat_by_branch": {"1": 20, "2": 22, "3": 27, "4": 1, "5": 1, "6": 2, "7 to 27": 27}, "modes_that_carry_the_most_heat": [{"branch": 3, "at": "q = (1/9, 0, 0)", "equivalent_wavevectors": 6, "frequency_cm-1": 17, "speed_km_per_s": 2.9, "lifetime_ps": 15, "percent_of_heat": 5.1}, {"branch": 2, "at": "q = (1/9, 0, 0)", "equivalent_wavevectors": 6, "frequency_cm-1": 9, "speed_km_per_s": 1.6, "lifetime_ps": 25, "percent_of_heat": 2.6}, {"branch": 3, "at": "q = (0, 1/9, 1/13)", "equivalent_wavevectors": 6, "frequency_cm-1": 20, "speed_km_per_s": 2.8, "lifetime_ps": 9.8, "percent_of_heat": 2.5}, {"branch": 3, "at": "q = (1/9, 0, 1/13)", "equivalent_wavevectors": 6, "frequency_cm-1": 20, "speed_km_per_s": 2.8, "lifetime_ps": 8.1, "percent_of_heat": 2.1}, {"branch": 3, "at": "q = (1/9, 1/9, 1/13)", "equivalent_wavevectors": 12, "frequency_cm-1": 31, "speed_km_per_s": 2.6, "lifetime_ps": 4.8, "percent_of_heat": 1.7}, {"branch": 1, "at": "q = (1/9, 0, 0)", "equivalent_wavevectors": 6, "frequency_cm-1": 9, "speed_km_per_s": 1.5, "lifetime_ps": 18, "percent_of_heat": 1.7}, {"branch": 3, "at": "q = (0, 0, 1/13)", "equivalent_wavevectors": 2, "frequency_cm-1": 12, "speed_km_per_s": 2.8, "lifetime_ps": 20, "percent_of_heat": 1.7}, {"branch": 1, "at": "q = (1/9, 0, 1/13)", "equivalent_wavevectors": 6, "frequency_cm-1": 11, "speed_km_per_s": 1.6, "lifetime_ps": 17, "percent_of_heat": 1.4}], "heat_capacity_weighted_anharmonic_linewidth_percent_of_frequency": 6.7, "cubic_forces_at_classical_thermal_displacements_percent_of_harmonic": 25, "four_phonon_percent_of_heat_carrying_phonons_scattering": 21, "tunnelling_percent_of_conductivity": 24}, "ground_state": {"method": "r²SCAN+rVV10", "program": "dft", "energy_above_hull_meV_per_atom": 0, "magnetic_order": "none"}, "notes_on_the_results": {"notes": ["The conductivity would be 25% higher without four-phonon scattering, and unchanged in the relaxation-time approximation.", "Our own correction for the longest sound waves, which phono3py's mesh samples poorly, gives 7% of the conductivity.", "The grains' walls are taken to scatter every phonon. The conductivity in grains includes 0.12 W/(m K) of tunnelling, which was calculated again with the walls' scattering added to the modes' widths. The values by axis within one grain include tunnelling.", "Tunnelling isn't calculated again for the mean values without four-phonon scattering and with one isotope of each element, but is held at 0.12 W/(m K).", "By the fitted force constants, the lowest optical mode at Γ is 45 cm⁻¹, moving the atoms mostly perpendicular to c, with 100% of its kinetic energy on Cl; and the lowest mode of the waves that double the cell, at A, is 32 cm⁻¹, moving the atoms mostly perpendicular to c, with 45% of its kinetic energy on Cs, 34% on Cl and 21% on Ce. Under 40 cm⁻¹ the fit can be off by tens of cm⁻¹, and can hide a weak instability. A mode can be low because its atoms are heavy, so these shares needn't show which atom is held most loosely.", "At 300 K its phonons are strongly damped. Heat then also shifts their frequencies, which is left out, and can change the value by a third or more.", "A separate calculation of its harmonic spectrum, by frozen waves, found no imaginary mode at its own wavevectors."]}, "run_times": {"this_property": ["Drawing of randomly displaced supercells: 1 s on 4 vCPUs (AMD EPYC).", "r²SCAN+rVV10 single point, 104 runs: from 6 s (27 atoms, 12 k-points) to 22 s (45 atoms, 12 k-points) on 16 vCPUs (AMD EPYC), summing to 20 min.", "r²SCAN DFPT permittivity and Born charges with their ground state (9 atoms, 80 k-points, 96-point k-mesh for the field's response in a reduced basis, 10×10×10 k-mesh for the sum of the electric susceptibility): 2.0 min on 16 vCPUs (AMD EPYC).", "phono3py and FourPhonon, phonon Boltzmann transport with three-phonon scattering and randomly sampled four-phonon processes, after a fit of force constants to given forces (9 atoms, 1,053 three-phonon q-points): 2.8 min on 16 vCPUs (AMD EPYC).", "Together these used 6.7 vCPU-hours."]}}